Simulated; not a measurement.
{"formula": "Fr2KEuF6", "space_group": "Fm-3m", "property": "magnetic ordering temperature, exchange couplings and magnons", "method": {"name": "r²SCAN+U (U = 5.4 eV on Eu) linear response, with a classical Monte Carlo", "program": "The DFT code and UppASD 6.0.2", "known_error": "Our tests had too few crystals with such spins to give its error."}, "notes": ["These values belong to the calculated collinear order, which may well not be the real one, and another order would have others.", "The spins are turned slightly, with all the electrons free to relax, and the energy is mapped on E = −Σ J e·e over pairs of unit vectors, so a positive J favours parallel spins.", "The response is on a k-mesh of 108 points, with 112 empty bands and a smearing of 0.05 eV.", "The values leave out spin–orbit coupling.", "The remaining notes are on the crystal's structure and ground state.", "Nearly all the compounds of Fr from which the hull is built are copies of like elements' compounds, so a missing competing phase is likelier than usual.", "r²SCAN puts Eu's filled 4f levels too high, which narrows the gap of a compound of divalent Eu or closes it, and its volume can be 5% too small. It also binds trivalent Eu too weakly, by about 0.6 eV for each Eu atom beyond its usual error, in our test against measurement.", "Beside the open 4f shell of trivalent Ce, Eu or Yb, the gap in r²SCAN usually opens at the 4f levels, and was 4 to 8 times too narrow in our tests on five oxides.", "With spin–orbit coupling a gap in r²SCAN is usually too narrow, so it needn't be nearer the real one than the gap without.", "r²SCAN can choose the wrong magnetic order, or give one to a crystal that really has none."], "caution": "Some of these results are doubtful; see the notes after them.", "values": {"curie_temperature_K": null}, "structure": {"cell": {"a": 9.594}, "sites": [["Fr", "8c", 0.25, 0.25, 0.25], ["K", "4a", 0, 0, 0], ["Eu", "4b", 0.5, 0.5, 0.5], ["F", "24e", 0.2681, 0, 0]], "relaxed_in": "r²SCAN", "starting_structure": "a guess, made by putting other elements into another crystal's structure, with its cell estimated from like compounds, by learned potentials and a fit to DFT's volumes"}, "ground_state": {"method": "r²SCAN", "program": "dft", "energy_above_hull_meV_per_atom": 0, "magnetic_order": "ferromagnetic", "kind_of_order_is_decided_in_this_method": false}, "notes_on_the_results": {"notes": ["In this calculation it is an insulator. Its spins are Eu 5.99 μB, with what they induce around them.", "No coupling reaches 0.01 meV, so its spins are as good as free, and there are no values.", "In our tests this response put near neighbours' couplings up to about 4 meV too far in favour of the order that it started from. With couplings as weak as these, that can decide whether the order is stable, and raise its temperature and its magnons' energies and speeds.", "The remaining notes are on the crystal's structure and ground state.", "Its Eu has a moment of about 6 μB, which marks it as trivalent, or nearly so. The real trivalent ion has no moment in its ground state, since its orbital moment, which is left out here, cancels its spin. r²SCAN also puts its one empty majority-spin 4f level at or just above the Fermi level, which closes any real gap or makes it far too narrow.", "The magnetic order is undecided, since the lowest states are too close to rank with confidence.", "A distortion to a lower symmetry strains the crystal by up to 0.4% and shifts atoms by up to 0.03 Å, which is averaged out in the structure that is given."]}, "run_times": {"this_property": ["r²SCAN+U single point (10 atoms, 4×4×4 k-mesh, spin-polarised, light settings): 48 s on 4 vCPUs (Intel Xeon).", "r²SCAN+U single point with exchange couplings (10 atoms, 108 k-points, spin-polarised): 92 s on 16 vCPUs (Intel Xeon).", "Together these used 28 vCPU-minutes."]}}